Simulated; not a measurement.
{"formula": "BaAg2VS4", "space_group": "I222", "property": "band gap", "method": {"name": "HSE06, without phonons or spin–orbit coupling", "program": "dft", "known_error": "In our tests on 44 magnetic insulators of 3d metals, HSE06 missed the measured gap, mostly an edge of absorption, by 0.7 eV on average, and was usually too wide."}, "notes": ["HSE06 can open a false gap in a magnetic chalcogenide, pnictide or intermetallic compound of V, Cr, Fe, Co or Ni that is really a metal, or make a real gap far too wide: in one of our tests three times the measured one.", "Coordinates of k are in the reciprocal axes of the conventional cell.", "The remaining notes are on the crystal's structure and ground state.", "Without a U, r²SCAN can turn an insulating sulfide or selenide with moments into a metal, as r²SCAN did GaV₄S₈ in our tests, though most such metals had no gap in HSE06 either.", "r²SCAN can give a metal moments that are too large, or that the real one lacks, and can choose the wrong order."], "caution": "The crystal's structure or ground state is in some doubt; see the notes after the results.", "structure": {"cell": {"a": 6.6, "b": 7.079, "c": 8.091}, "sites": [["Ag", "4i", 0, 0, 0.3161], ["Ba", "2b", 0.5, 0, 0], ["V", "2d", 0, 0.5, 0], ["S", "8k", 0.1855, 0.3121, 0.8397]], "relaxed_in": "r²SCAN", "starting_structure": "a calculated one from the Alexandria database"}, "values": {"band_gap_eV": 0.42, "gap_type": "direct", "valence_top_at": "zone-boundary point k = (0, 0, 1)", "conduction_bottom_at": "zone-boundary point k = (0, 0, 1)", "least_direct_gap_eV": 0.42}, "ground_state": {"method": "r²SCAN", "program": "dft", "energy_above_hull_meV_per_atom": 26, "band_gap_eV": 0.0, "magnetic_order": "ferromagnetic", "kind_of_order_is_decided_in_this_method": false}, "notes_on_the_results": {"notes": ["Both edges belong to the majority spin.", "The remaining notes are on the crystal's structure and ground state.", "The magnetic order is undecided, since the lowest states are too close to rank with confidence."]}, "run_times": {"this_property": ["HSE06 single point with band energies, 2 runs (8 atoms, 96 k-points, spin-polarised): 80 s (bands at 5 k-points) and 81 s (bands at 6 k-points) on 16 vCPUs (AMD EPYC).", "PBEsol+U single point, 2 runs (8 atoms, 16 k-points, spin-polarised): 7 to 10 s each on 4 vCPUs (AMD EPYC).", "PBEsol+U search for the lowest filling of the orbitals (8 atoms, 16 k-points, spin-polarised, light settings): 83 s on 4 vCPUs (AMD EPYC).", "HSE06 single point with band energies (8 atoms, 96 k-points, bands at 6 k-points, spin-polarised): 22 min on 16 vCPUs (AMD EPYC).", "Together these used 6.8 vCPU-hours."]}}